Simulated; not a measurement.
{"formula": "Rh5Ga2Ge", "space_group": "Pbam", "property": "plasma frequency and Fermi velocity", "method": {"name": "r²SCAN", "program": "The DFT code and BoltzTraP2 26.3.1", "known_error": "In our tests on 28 metals, its plasma frequencies missed the measured ones by 13% in the median and were mostly too high, most of all in the magnets Fe and FeSn, at 1.7 and 2.6 times the measured."}, "notes": ["BoltzTraP2 interpolated the bands from 432 irreducible k-points. The sums over the Fermi surface are at 300 K, without spin–orbit coupling. The plasma frequency is Drude's, unscreened. All electrons are taken to have one mean free path λ, which isn't calculated. Correlations that make electrons heavier are left out."], "values": {"plasma_frequency_eV": 2.53, "rms_fermi_velocity_1e5_m_per_s": 2.81, "resistivity_times_mean_free_path_1e-16_ohm_m2": 23.1, "lowest_plasma_frequency_eV": 2.09, "highest_plasma_frequency_eV": 3.11, "resistivity_times_mean_free_path_along_best_axis_1e-16_ohm_m2": 16.4, "resistivity_times_mean_free_path_along_worst_axis_1e-16_ohm_m2": 33.2}, "structure": {"cell": {"a": 5.309, "b": 10.158, "c": 4.088}, "sites": [["Rh", "2a", 0, 0, 0], ["Rh", "4g", 0.1394, 0.2727, 0], ["Rh", "4h", 0.1648, 0.6081, 0.5], ["Ga", "4h", 0.1308, 0.8584, 0.5], ["Ge", "2c", 0, 0.5, 0]], "relaxed_in": "r²SCAN", "starting_structure": "a calculated one from the Alexandria database"}, "ground_state": {"method": "r²SCAN", "program": "dft", "energy_above_hull_meV_per_atom": 0, "magnetic_order": "none"}, "notes_on_the_results": {"notes": ["The plasma frequency is 3.11 eV along c, 2.28 along a and 2.09 along b, with a root mean square of 2.53. On their own k-mesh, these sums have 0.43 states per eV and atom at the Fermi level.", "The resistivity times λ is 16.4 × 10⁻¹⁶ Ω m² along c, 26.0 along a and 33.2 along b, with a harmonic mean of 23.1."]}, "run_times": {"this_property": ["r²SCAN single point with band energies, 5 runs (16 atoms, 210 k-points): from 20 s (bands at 75 k-points) to 36 s (bands at 432 k-points) on 16 vCPUs, summing to 2.4 min.", "BoltzTraP2, band interpolation and Boltzmann transport, 3 runs (16 atoms): from 3 s (9 bands, 75 irreducible k-points) to 3 s (10 bands, 432 irreducible k-points) on 4 vCPUs (Intel Xeon), summing to 9 s.", "Together these used 39 vCPU-minutes."]}}